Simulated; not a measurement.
{"formula": "LiGaSi", "space_group": "F-43m", "property": "electronic permittivity and Born charges", "method": {"name": "HSE06 perturbation theory, with the ions held, on the structure from r²SCAN", "program": "dft", "known_error": "In our tests of HSE06 on 19 crystals without moments, the electronic permittivity was typically 2% from the measured one, and at worst 35% too low."}, "notes": ["The indices and the reflectance, at normal incidence, hold well below the gap and above the vibrations, and the polarisability is by Clausius and Mossotti's relation.", "The structure's stability wasn't tested in HSE06.", "The remaining notes are on the crystal's structure and ground state.", "A real form can lie above another if it is made at high pressure or temperature. DFT can also misrank two forms, as r²SCAN puts rutile above anatase, and hcp Co above bcc."], "caution": "Some of these results are doubtful; see the notes after them.", "values": {"electronic_permittivity": 16.5, "refractive_index": 4.06, "principal_refractive_indices": [4.062, 4.062, 4.062], "birefringence": 0.0, "reflectance_below_the_gap": 0.366, "electronic_polarisability_Å3_per_formula_unit": 9.9, "electronic_permittivity_tensor": [[16.5, 0, 0], [0, 16.5, 0], [0, 0, 16.5]], "born_charges_e": [{"site": "Li", "mean": 1.16}, {"site": "Ga", "mean": 0.39}, {"site": "Si", "mean": -1.55}]}, "structure": {"cell": {"a": 5.828}, "sites": [["Li", "4a", 0, 0, 0], ["Ga", "4c", 0.25, 0.25, 0.25], ["Si", "4b", 0.5, 0.5, 0.5]], "relaxed_in": "r²SCAN", "starting_structure": "a calculated one from the Materials Project"}, "ground_state": {"method": "r²SCAN", "program": "dft", "energy_above_hull_meV_per_atom": 44, "magnetic_order": "none"}, "notes_on_the_results": {"notes": ["Where the gap without exact exchange is narrow or closed, as it is here, HSE06's electronic permittivity can be far off.", "The remaining notes are on the crystal's structure and ground state.", "Another structure of this formula, one built by analogy with a form of LiGaGe, in space group P6_3mc, lies 37 meV per atom below the crystal.", "In r²SCAN, a gap as narrow as this crystal's is often half the real one, or less."]}, "run_times": {"this_property": ["HSE06 single point (3 atoms, 5×5×5 k-mesh): 5 s on 16 vCPUs (Intel Xeon).", "HSE06 DFPT permittivity and Born charges with their ground state (3 atoms, 5×5×5 k-mesh, 8×8×8 non-uniform k-mesh for the field's response in a reduced basis, 3×3×3 k-mesh for the exact exchange in that response): 42 s on 16 vCPUs (Intel Xeon).", "Together these used 13 vCPU-minutes."]}}